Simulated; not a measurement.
{"formula": "Ti3Zn2Ga2", "space_group": "Cmmm", "property": "magnetic ground state among collinear orders", "method": {"name": "r²SCAN", "program": "dft", "known_error": "On metals with no moment on V to Ni or in an f shell in our tests, it told rightly whether a magnet has a net moment or is an antiferromagnet in 4 of 7, gave moments to 7 of 18 that have no magnetic order, and made weak magnets' moments several times too large. Its competing phases and elements may have used any of our builds. Put on one zero, their energies agreed within 0.13 meV per atom in nine of ten, but about one magnetic run in fifty ended in another state."}, "notes": ["The moments are spins alone, and a site's is that within a sphere whose radius is about 0.4 of its atom's shortest bond.", "A label such as Ti1 counts that element's sites, in the structure's order.", "r²SCAN can give a metal moments that are too large, or that the real one lacks, and can choose the wrong order."], "caution": "Some of these results are doubtful; see the notes after them.", "structure": {"cell": {"a": 4.093, "b": 18.339, "c": 2.839}, "sites": [["Ti", "2a", 0, 0, 0], ["Ti", "4i", 0, 0.1505, 0], ["Zn", "4j", 0, 0.2844, 0.5], ["Ga", "4j", 0, 0.4241, 0.5]], "relaxed_in": "r²SCAN", "starting_structure": "a calculated one from the Alexandria database"}, "values": {"magnetic_order": "antiferromagnetic", "kind_of_order_is_decided_in_this_method": true, "net_moment_μB_per_formula_unit": 0.0, "site_moments_μB": {"Ti1": [0.75, -0.75]}, "list_of_orders": [{"order": "the ground state's order (spins opposed in none of the Ti1–Ti1 pairs at 2.84 Å and all at 4.09 Å)", "energy_meV_per_magnetic_atom": -7.8}, {"order": "another order", "energy_meV_per_magnetic_atom": -0.5}, {"order": "parallel spins", "energy_meV_per_magnetic_atom": 0}]}, "ground_state": {"method": "r²SCAN", "program": "dft", "energy_above_hull_meV_per_atom": 35}, "notes_on_the_results": {"notes": ["By their coarse meshes of k-points, the list's energies can be several meV off.", "Spins are parallel out to 2.84 Å, and opposed in all of the Ti1–Ti1 pairs at 4.09 Å and in all at 4.98 Å. The spins form alternating (110) layers, 4.0 Å apart.", "This is the lowest state found from ten collinear starts. The list's distances and energies, per magnetic atom, are from rougher runs with fewer k-points, on the structure relaxed from parallel spins. With the full k-points, and relaxed only where that promised a gain, this state lies 7.8 meV per magnetic atom below parallel spins. Relaxing this order promised next to no gain, so its structure is the one to which the parallel start relaxed. The list leaves out further states, from +2.1 up. The atoms that count as magnetic here are 1/3 of the Ti."]}}